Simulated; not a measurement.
{"formula": "GdNi3", "space_group": "R-3m", "property": "plasma frequency and Fermi velocity", "method": {"name": "r²SCAN", "program": "The DFT code and BoltzTraP2 26.3.1", "known_error": "In our tests on 28 metals, its plasma frequencies missed the measured ones by 13% in the median and were mostly too high, most of all in the magnets Fe and FeSn, at 1.7 and 2.6 times the measured."}, "notes": ["BoltzTraP2 interpolated the bands from 396 irreducible k-points. The sums over the Fermi surface are at 300 K, without spin–orbit coupling. The plasma frequency is Drude's, unscreened. All electrons are taken to have one mean free path λ, which isn't calculated. Correlations that make electrons heavier are left out.", "These are the figures of the magnetic order that is given, and can change much with that order.", "The remaining notes are on the crystal's structure and ground state.", "r²SCAN can give a metal moments that are too large, or that the real one lacks, and can choose the wrong order."], "values": {"plasma_frequency_eV": 2.74, "rms_fermi_velocity_1e5_m_per_s": 2.43, "resistivity_times_mean_free_path_1e-16_ohm_m2": 17.5, "lowest_plasma_frequency_eV": 2.46, "highest_plasma_frequency_eV": 2.87, "resistivity_times_mean_free_path_along_best_axis_1e-16_ohm_m2": 16.8, "resistivity_times_mean_free_path_along_worst_axis_1e-16_ohm_m2": 19.3, "spin_polarisation_of_current_percent": -8}, "structure": {"cell": {"a": 4.949, "c": 24.212}, "sites": [["Gd", "3a", 0, 0, 0], ["Gd", "6c", 0, 0, 0.1384], ["Ni", "3b", 0, 0, 0.5], ["Ni", "6c", 0, 0, 0.3331], ["Ni", "18h", 0.1663, 0.8337, 0.2524]], "relaxed_in": "r²SCAN", "starting_structure": "a measured one from the Crystallography Open Database"}, "ground_state": {"method": "r²SCAN", "program": "dft", "energy_above_hull_meV_per_atom": 0, "magnetic_order": "ferrimagnetic"}, "notes_on_the_results": {"notes": ["The plasma frequency is 2.87 eV in the ab plane and 2.46 along c, with a root mean square of 2.74.", "The resistivity times λ is 16.8 × 10⁻¹⁶ Ω m² in the ab plane and 19.3 along c, with a harmonic mean of 17.5.", "The mean plasma frequency is 1.86 eV for the majority spin and 2.01 eV for the minority spin, which add in squares. In these sums the two spins have 0.46 and 0.24 states per eV and atom, with root-mean-square velocities of 2.03 and 3.06 × 10⁵ m/s. With one relaxation time, the current's spin polarisation is 8%, in favour of the minority spin."]}, "run_times": {"this_property": ["r²SCAN single point with band energies, 8 runs (12 atoms, 500 k-points, spin-polarised): from 18 s (bands at 58 k-points) to 34 s (bands at 160 k-points) on 16 vCPUs (AMD EPYC), summing to 3.7 min.", "BoltzTraP2, band interpolation and Boltzmann transport, 3 runs (12 atoms, 16 bands): from 6 s (58 irreducible k-points) to 9 s (396 irreducible k-points) on 4 vCPUs (AMD EPYC), summing to 21 s.", "Together these used 61 vCPU-minutes."]}}